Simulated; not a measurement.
{"formula": "Sr2VO3(PO4)", "space_group": "Cm", "property": "piezoelectric response", "method": {"name": "r²SCAN, from the Berry phases and stresses of strained cells, the Born charges and the vibrations at Γ, at 0 K", "program": "dft", "known_error": "In our tests of r²SCAN on three crystals like wurtzite, d₃₃ was 2 to 20% from the measured one, and a soft crystal's coefficients, or those whose electrons' and atoms' parts largely cancel, can be much further off."}, "notes": ["The coefficients are the independent ones of one domain, in Voigt's notation, with x along a and y in the plane of a and b. e is for a held strain, and d for a free crystal. Both change sign in the inverted crystal.", "The remaining notes are on the crystal's structure and ground state.", "In our tests on thirteen oxides of pentavalent V, the gap in r²SCAN was from 13% narrower than the measured one to 30% wider, and more often wider."], "caution": "Some of these results are doubtful; see the notes after them.", "structure": {"cell": {"a": 7.415, "b": 9.676, "c": 4.862, "beta": 100.67}, "sites": [["Sr", "4b", 0, 0.1964, 0], ["V", "2a", 0.2993, 0, 0.5773], ["P", "2a", 0.7253, 0, 0.412], ["O", "2a", 0.1497, 0, 0.2742], ["O", "2a", 0.5287, 0, 0.5021], ["O", "2a", 0.8671, 0, 0.6824], ["O", "4b", 0.2346, 0.3686, 0.2395], ["O", "4b", 0.267, 0.1428, 0.7602]], "relaxed_in": "r²SCAN", "starting_structure": "a calculated one from the Open Quantum Materials Database"}, "values": {"largest_longitudinal_e_C_per_m2": 0.11, "largest_longitudinal_d_pC_per_N": null, "largest_shear_d_pC_per_N": null, "size_of_hydrostatic_d_pC_per_N": 1.8, "largest_longitudinal_g_mV_m_per_N": null, "largest_thickness_coupling_k2_percent": 0.2, "largest_shear_thickness_coupling_k2_percent": null, "largest_clamped_film_e31f_C_per_m2": 0.16, "largest_harvesting_figure_GPa": 0.41, "e_C_per_m2": {"e11": 0.07, "e12": 0.07, "e13": 0.09, "e15": -0.01, "e24": -0.03, "e26": -0.07, "e31": 0.0, "e32": -0.17, "e33": -0.07, "e35": -0.05}, "d_pC_per_N": null, "elastic_constants_GPa": {"C11": 153, "C12": 44.0, "C13": 54.3, "C22": 97.2, "C23": 59.7, "C33": 91.4, "C44": 39.2, "C55": 46.0, "C66": 21.8, "C15": -15.5, "C25": 25.7, "C35": 5.0, "C46": 26.1}}, "ground_state": {"method": "r²SCAN", "program": "dft", "energy_above_hull_meV_per_atom": 37, "magnetic_order": "none"}, "notes_on_the_results": {"notes": ["The longitudinal e is largest in size along (x, y, z) = (0.14, 0.72, 0.68), at −0.11 C/m². Of that, −0.07 comes from the electrons with the atoms held, and −0.04 from the atoms' shifts.", "A plate's most nearly longitudinal thickness vibration has a coupling k² of up to 0.2%, with the plate's normal along (x, y, z) = (−0.14, 0.68, 0.71). Along it, the static permittivity with the cell held is 7.7, and the stiffness against stretching is 100 GPa. A shear thickness vibration's k² is too unsure to count as a result, since a small error in the forces would change it by more than a quarter.", "In a film that its substrate holds in the plane, the transverse coefficient e₃₁,f, which is the charge on its faces for a stretch in the plane, is up to 0.16 C/m² in size, with the film's normal along (x, y, z) = (0.17, 0.99, 0.03). With that normal, e₃₁,f is +0.16 C/m² for a stretch along (x, y, z) = (0.94, −0.15, −0.31), against +0.02 for one across that. Of the +0.16, −0.40 comes from the electrons with the atoms held, and +0.56 from the atoms' shifts, to which the vibration at 857 cm⁻¹ (65% O and 35% V, by kinetic energy) gives +1.07. The harvesting figure e₃₁,f²/ε is up to 0.41 GPa, with the normal along (x, y, z) = (0.17, 0.98, 0.03), where the film's relative permittivity is 7.3.", "The strain coefficients d are too unsure to count one by one, since together they would change by more than a quarter with C₁₁, C₂₂, … C₆₆ each 1 GPa stiffer and the vibrations stiffer by their likely error. Most of that change comes from the vibrations, the lowest of which is at 57 cm⁻¹. So stiffened, the largest longitudinal d would be 2.3 pC/N, a plate's largest voltage coefficient g would be 34.7 mV m/N and the largest shear coefficient would be 6.8 pC/N. The hydrostatic coefficient, which is the polarisation that an equal pressure on all sides gives, is less sensitive, and is 1.8 pC/N in size.", "Those oversensitive figures came out as follows: the shear k² 0.9%, the largest longitudinal d 4.9 pC/N, a plate's largest g 71.9 mV m/N and the largest shear coefficient 14.0 pC/N."]}, "run_times": {"this_property": ["r²SCAN DFPT Γ-point phonons, permittivity and Born charges with their ground state (11 atoms, 48 k-points, further k-points of its own for the field's response): 47 s on 16 vCPUs (Intel Xeon).", "r²SCAN single point with Berry-phase polarisation, 9 runs (11 atoms, 80 k-points): 19 to 42 s each on 4 vCPUs (Intel Xeon), summing to 4.6 min.", "Together these used 31 vCPU-minutes."]}}